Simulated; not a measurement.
{"formula": "PtGeSe", "space_group": "P2_1/c", "property": "relaxed structure and formation energy", "method": {"name": "r²SCAN", "program": "our DFT code", "known_error": "On compounds other than oxides and halides in our tests, it missed measured formation enthalpies by 0.06 eV per atom and volumes by 1.6% on average. Its competing phases and elements may have used any of our builds. Put on one zero, their energies agreed within 0.13 meV per atom in nine of ten, but about one magnetic run in fifty ended in another state."}, "notes": ["A learned potential took the relaxation's first steps, and DFT finished it. No distortion of lower symmetry was looked for, except any that an order of spins or orbitals brings, so the crystal may be unstable against one.", "The values with spin–orbit coupling rest on a further run, with no atom moved. All the others leave it out. In our tests on six compounds, our DFT code and VASP differed by 0.01 eV per atom on average in the coupling's effect on the formation energy.", "The hull is built from a list of measured and predicted phases of these elements, in the same method. Most of those were relaxed by a learned potential and then loosely by DFT, which in a few left the potential's cell as it was.", "In our tests the cohesive energies of 22 transition metals missed by 0.4 eV per atom on average, and a compound carries its elements' errors in proportion.", "The formation energy is relative to fcc Pt, diamond Ge and trigonal Se.", "Its two gaps alone don't show whether spin–orbit coupling has inverted the bands."], "caution": "Some of these results are doubtful; see the notes after them.", "structure": {"cell": {"a": 6.295, "b": 6.053, "c": 6.202, "beta": 102.58}, "sites": [["Pt", "4e", 0.2398, 0.0105, 0.2502], ["Ge", "4e", 0.1373, 0.1221, 0.8595], ["Se", "4e", 0.3453, 0.6224, 0.1589]], "relaxed_in": "r²SCAN", "before_relaxation": {"source": "a calculated one from the Alexandria database", "space_group": "P2_1/c", "cell": {"a": 6.338, "b": 6.104, "c": 6.257, "beta": 102.25}, "sites": [["Pt", "4e", 0.2411, 0.0095, 0.2504], ["Ge", "4e", 0.1371, 0.1231, 0.8601], ["Se", "4e", 0.3459, 0.6227, 0.157]]}}, "values": {"formation_energy_eV_per_atom": -0.595, "energy_above_hull_meV_per_atom": 22, "cohesive_energy_eV_per_atom": 4.62, "band_gap_eV": 0.0, "states_at_fermi_level_per_eV_per_atom": 0.005, "unenhanced_sommerfeld_coefficient_mJ_per_K2_per_mol_of_atoms": 0.011, "density_g_per_cm3": 9.98, "volume_Å3_per_atom": 19.22, "magnetic_order": "none", "formation_energy_with_spin_orbit_eV_per_atom": -0.58, "band_gap_with_spin_orbit_eV": 0.09, "dimensions_of_bonding": 3, "is_polar": false, "nearest_neighbours_Å": {"Pt–Ge": 2.45, "Ge–Se": 2.48}, "neighbours": {"Pt": "3 Ge (1 at 2.45 and 2 at 2.46 Å) and 3 Se (1 at 2.54, 1 at 2.60 and 1 at 2.64 Å)", "Ge": "3 Pt (1 at 2.45 and 2 at 2.46 Å) and 1 Se at 2.48 Å [1 more Se at 3.39 Å]", "Se": "1 Ge at 2.48 Å and 3 Pt (1 at 2.54, 1 at 2.60 and 1 at 2.64 Å) [SeGePt₃ tetrahedron, angles 99 to 119°]"}, "shortest_distances_of_other_pairs_Å": {"Ge–Ge": 3.09, "Pt–Pt": 3.83}, "lowest_mixture_of_other_formulas": [{"formula": "PtGe", "space_group": "Pnma", "share_of_atoms": 0.5, "formation_energy_eV_per_atom": -0.471, "structure_is_from": "the Materials Project"}, {"formula": "GeSe2", "space_group": "P2_1/c", "share_of_atoms": 0.25, "formation_energy_eV_per_atom": -0.317, "structure_is_from": "the Materials Project"}, {"formula": "PtSe2", "space_group": "P-3m1", "share_of_atoms": 0.25, "formation_energy_eV_per_atom": -0.458, "structure_is_from": "the Materials Project"}], "energy_above_that_mixture_meV_per_atom": -165}, "measured": ["Measured on GePtSe (Pca21): density 10.57 g/cm³ (X-ray density).", "Measured on GePtSe (Pca21): volume 18.24 Å³/atom (diffraction)."], "notes_on_the_results": {"notes": ["The states at the Fermi level are averaged over about 0.1 eV. The mesh of k-points doesn't resolve so few, so they and the Sommerfeld coefficient are only rough.", "Through its 3 Se, Pt shares an edge with 1 Pt, and corners with 4 Pt (Pt–Se–Pt 119°). That count leaves out Ge.", "The crystal lies 22 meV per atom above another structure of this formula, a measured one (COD 2106920) in space group Pca2_1. That structure has a formation energy of −0.617 eV per atom and 18.6 Å³ per atom, and is listed with 12 atoms in its primitive cell. On its own mesh of k-points, that structure's gap is 0.7 eV in r²SCAN (a full calculation, which looks between those k-points, may find it up to 1 eV narrower, or closed).", "No moments survive from a start with parallel spins.", "Any gap is under 0.05 eV, as the valence and conduction bands touch or nearly do. They are at most 0.04 eV apart.", "Its bands, in r²SCAN, touch or overlap only slightly, and that functional can close a real gap."]}, "run_times": {"relaxation_and_ground_state": ["The learned potential PET-MAD, first guess at the structure, which DFT may not use (12 atoms): 22 s on 4 vCPUs (AMD EPYC).", "Our DFT code, r²SCAN single point, 5 runs (12 atoms): from 9 s (48 k-points, light settings) to 26 s (192 k-points) on 4 vCPUs (AMD EPYC), summing to 84 s.", "Our DFT code, r²SCAN relaxation (12 atoms, 90 k-points, 6 steps): 13 s on 16 vCPUs (AMD EPYC).", "Our DFT code, r²SCAN single point with band energies, 2 runs (12 atoms, 96 k-points): 8 s (bands at 48 k-points) and 17 s (bands at 186 k-points) on 16 vCPUs (AMD EPYC).", "Our DFT code, r²SCAN single point with density of states (12 atoms, 90 k-points, 720-point k-mesh for the density of states): 18 s on 16 vCPUs (AMD EPYC).", "Our DFT code, r²SCAN+SOC single point with density of states (12 atoms, 90 k-points, 720-point k-mesh for the density of states): 5.2 min on 16 vCPUs (AMD EPYC).", "Our DFT code, r²SCAN+SOC single point with band energies, 2 runs (12 atoms, 90 k-points): 23 s (bands at 15 k-points) and 39 s (with a search for the band edges over many further k-points) on 16 vCPUs (AMD EPYC).", "Together these used 2.0 vCPU-hours."]}}